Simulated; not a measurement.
{"formula": "La2YSn2", "space_group": "P4/mbm", "property": "electric field gradients and quadrupole couplings", "method": {"name": "r²SCAN", "program": "dft", "known_error": "In our tests on 74 crystals, none a known magnet or with a U, 83 quadrupole couplings lay typically 10% from the measured ones, but small ones can be far off, and in four salts with nearly degenerate d orbitals Fe's Mössbauer splittings were mostly 1.6 to 3 times too large."}, "notes": ["The gradients are for atoms at rest. Vzz is the tensor's principal value of largest size. A coupling is the size of eQVzz/h, for the isotope's tabulated quadrupole moment Q (Stone, IAEA, INDC(NDS)-0833, 2021).", "Spin–orbit coupling is left out, which can move the gradients at and beside Sn. In our tests it moved some heavy elements' by next to nothing, and Bi's in Bi₂Se₃ by over half.", "The gradients are those of the magnetic state, whose order, uneven filling of the orbitals or slight distortion can give a site a gradient or an asymmetry that the structure's symmetry forbids. Where it makes a site's atoms differ, the largest is given. An NQR line leaves out the hyperfine field of that order, which would split it."], "caution": "Some of these results are doubtful; see the notes after them.", "values": {"sites": {"La": {"Vzz_1e21_V_per_m2": 6.68, "asymmetry": 0.16, "Vzz_axis": "at right angles to c", "isotope": "139La", "quadrupole_coupling_size_MHz": 33.3, "highest_NQR_line_MHz": 7.11}, "Y": {"Vzz_1e21_V_per_m2": 5.66, "asymmetry": 0.0}, "Sn": {"Vzz_1e21_V_per_m2": 15.9, "asymmetry": 0.05}}}, "structure": {"cell": {"a": 8.236, "c": 4.733}, "sites": [["La", "4g", 0.1723, 0.6723, 0], ["Y", "2b", 0, 0, 0.5], ["Sn", "4h", 0.3712, 0.8712, 0.5]], "relaxed_in": "r²SCAN", "starting_structure": "a calculated one from the Alexandria database"}, "ground_state": {"method": "r²SCAN", "program": "dft", "energy_above_hull_meV_per_atom": 25, "magnetic_order": "ferromagnetic"}, "notes_on_the_results": {"notes": ["At Y and Sn, a coarser mesh of k-points may change the gradient by up to a quarter, or by 0.04 × 10²¹ V/m² where it is small.", "The remaining notes are on the crystal's structure and ground state.", "DFT often gives a metal weak moments that the real one lacks, so this one's may not be real."]}, "run_times": {"this_property": ["r²SCAN single point with electric field gradients, 2 runs (10 atoms, spin-polarised): 40 s (576 k-points) and 68 s (1,176 k-points) on 16 vCPUs (AMD EPYC)."]}}